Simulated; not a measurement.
{"formula": "BeP2O6", "space_group": "P2_1/c", "property": "electric field gradients and quadrupole couplings", "method": {"name": "r²SCAN", "program": "dft", "known_error": "In our tests on 74 crystals, 83 quadrupole couplings of various elements lay typically 10% from the measured ones, and within 25% four times in five, though small ones can be far off."}, "notes": ["The gradients are for atoms at rest. Vzz is the tensor's principal value of largest size. A coupling is the size of eQVzz/h, for the isotope's tabulated quadrupole moment Q (Stone, IAEA, INDC(NDS)-0833, 2021). A site's number counts its element's sites in the structure's order.", "The remaining notes are on the crystal's structure and ground state.", "The gap in r²SCAN is typically 20 to 30% too narrow, by our tests."], "caution": "Some of these results are doubtful; see the notes after them.", "structure": {"cell": {"a": 4.858, "b": 12.877, "c": 7.263, "beta": 113.15}, "sites": [["Be", "4e", 0.1371, 0.0668, 0.2629], ["P", "4e", 0.467, 0.65, 0.4198], ["P", "4e", 0.4798, 0.6314, 0.8301], ["O", "4e", 0.2238, 0.5717, 0.3399], ["O", "4e", 0.2396, 0.5522, 0.7671], ["O", "4e", 0.2447, 0.1139, 0.4871], ["O", "4e", 0.2687, 0.1381, 0.1325], ["O", "4e", 0.3229, 0.7377, 0.8508], ["O", "4e", 0.4095, 0.1564, 0.8435]], "relaxed_in": "r²SCAN", "starting_structure": "a measured one from the Crystallography Open Database"}, "values": {"sites": {"Be": {"Vzz_1e21_V_per_m2": 0.051, "asymmetry": 0.99, "isotope": "9Be", "quadrupole_coupling_size_MHz": 0.065, "highest_NQR_line_MHz": 0.037}, "P1": {"Vzz_1e21_V_per_m2": -6.22, "asymmetry": 0.63}, "P2": {"Vzz_1e21_V_per_m2": -5.94, "asymmetry": 0.83}, "O1": {"Vzz_1e21_V_per_m2": 9.62, "asymmetry": 0.18, "Vzz_axis": "towards a neighbouring P", "isotope": "17O", "quadrupole_coupling_size_MHz": 5.95, "highest_NQR_line_MHz": 1.77}, "O2": {"Vzz_1e21_V_per_m2": 9.97, "asymmetry": 0.05, "Vzz_axis": "towards a neighbouring P", "isotope": "17O", "quadrupole_coupling_size_MHz": 6.17, "highest_NQR_line_MHz": 1.85}, "O3": {"Vzz_1e21_V_per_m2": 9.67, "asymmetry": 0.13, "Vzz_axis": "towards a neighbouring P", "isotope": "17O", "quadrupole_coupling_size_MHz": 5.99, "highest_NQR_line_MHz": 1.79}, "O4": {"Vzz_1e21_V_per_m2": 9.77, "asymmetry": 0.13, "Vzz_axis": "towards a neighbouring P", "isotope": "17O", "quadrupole_coupling_size_MHz": 6.05, "highest_NQR_line_MHz": 1.81}, "O5": {"Vzz_1e21_V_per_m2": 13.4, "asymmetry": 0.39, "Vzz_axis": "at 25° to its shortest bond (to P)", "isotope": "17O", "quadrupole_coupling_size_MHz": 8.32, "highest_NQR_line_MHz": 2.43}, "O6": {"Vzz_1e21_V_per_m2": 14.4, "asymmetry": 0.26, "Vzz_axis": "at 21° to its shortest bond (to P)", "isotope": "17O", "quadrupole_coupling_size_MHz": 8.9, "highest_NQR_line_MHz": 2.64}}}, "ground_state": {"method": "r²SCAN", "program": "dft", "energy_above_hull_meV_per_atom": 0, "magnetic_order": "none"}, "notes_on_the_results": {"notes": ["By Löwdin's projections, O2's p orbital along the axis of Vzz holds 1.53 electrons, and the two across it 1.78 each on average; O5's p orbital along the axis of Vzz holds 1.47 electrons, and the two across it 1.80 each on average; O6's p orbital along the axis of Vzz holds 1.47 electrons, and the two across it 1.81 each on average. These counts move charge from anions to cations, so they compare only between sites with like neighbours, and to about 0.03 electron. In our tests such counts followed large changes of a gradient, but not always those of about 10%.", "Where the asymmetry is near 1, Vzz's sign and axis say little."]}, "run_times": {"this_property": ["r²SCAN single point with electric field gradients (36 atoms, 96 k-points): 13 s on 16 vCPUs (AMD EPYC).", "r²SCAN single point (36 atoms, 96 k-points): 20 s on 16 vCPUs (AMD EPYC).", "Together these used 8.8 vCPU-minutes."]}}